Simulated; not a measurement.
{"formula": "CaAu2F12", "space_group": "C2", "property": "band gap", "method": {"name": "HSE06, without phonons or spin–orbit coupling, but for the values that name the coupling", "program": "dft", "known_error": "In our one test on a compound with trivalent Cu, Ag or Au, the mixed-valent AgO, HSE06's gap was a few tenths of an eV narrower than the measured one, though it often overstates other metals' gaps between d levels."}, "notes": ["If this gap lies between the filled and the empty d levels of Au, excitations within that shell can absorb light far below it.", "The change that spin–orbit coupling makes to the gap is from HSE06 made self-consistent with it.", "Coordinates of k are in the reciprocal axes of the conventional cell."], "values": {"band_gap_eV": 4.14, "gap_type": "indirect, but nearly direct", "valence_top_at": "zone-boundary point k = (0.5, 0.5, 0)", "conduction_bottom_at": "zone-boundary point k = (0, 1, 0)", "least_direct_gap_eV": 4.15, "least_direct_gap_at": "zone-boundary point k = (0, 1, 0)", "band_gap_with_spin_orbit_eV": 4.15, "least_direct_gap_with_spin_orbit_eV": 4.16}, "structure": {"cell": {"a": 5.104, "b": 8.717, "c": 9.591, "beta": 100.35}, "sites": [["Ca", "2a", 0, 0, 0], ["Au", "4c", 0.0849, 0.6629, 0.2642], ["F", "4c", 0.0921, 0.5033, 0.8614], ["F", "4c", 0.1221, 0.8126, 0.8616], ["F", "4c", 0.146, 0.1734, 0.8567], ["F", "4c", 0.1865, 0.6542, 0.6277], ["F", "4c", 0.2171, 0.0135, 0.6218], ["F", "4c", 0.2414, 0.32, 0.6213]], "relaxed_in": "r²SCAN+rVV10", "starting_structure": "a guess, made by putting other elements into another crystal's structure, and relaxing or resizing it with learned potentials"}, "ground_state": {"method": "r²SCAN+rVV10", "program": "dft", "energy_above_hull_meV_per_atom": 0, "band_gap_eV": 2.47, "band_gap_with_spin_orbit_eV": 2.47, "magnetic_order": "none"}, "notes_on_the_results": {"notes": ["In hindsight, the test on AgO probably shows no error of HSE06's.", "The remaining notes are on the crystal's structure and ground state.", "The crystal's relaxation began in space group P1 with 15 atoms in the primitive cell, and ended within 0.03 Å of the higher symmetry of space group C2.", "An estimate puts this formula's other structure higher. It rests on a stored DFT result in the DFT code's r²SCAN, shifted by a fit to the scale of the DFT code's r²SCAN+rVV10. Only the shift depends on a structure that a learned potential relaxed."]}, "run_times": {"this_property": ["HSE06 single point with band energies, 2 runs (15 atoms): 26 s (24 k-points, bands at 2 k-points) and 59 s (60 k-points, bands at 7 k-points) on 16 vCPUs (AMD EPYC).", "HSE06+SOC single point with band energies (15 atoms, 24 k-points, bands at 2 k-points): 4.2 min on 16 vCPUs (AMD EPYC).", "Together these used 90 vCPU-minutes."]}}